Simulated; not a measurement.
{"title": "Selective deposition: MoO₂Cl₂ [dichlorodioxomolybdenum] on a layer of the inhibitor benzaldehyde on bare TiN(100)", "layer": {"each_molecule_binds_by": "benzaldehyde → benzaldehyde*", "molecules_in_the_full_cell": 4, "molecules_per_nm2": 2.2, "note": "The layer is taken as given here, whether or not it would form and last at a process's temperature."}, "notation": "A star marks what is bound to the surface, and an inhibitor's group is written as its formula in square brackets.", "series": [{"series": "Selective deposition: MoO₂Cl₂ [dichlorodioxomolybdenum] on a layer of benzaldehyde on each surface", "what_changes": "the surface"}, {"series": "Selective deposition: each precursor on a layer of benzaldehyde on bare TiN(100)", "what_changes": "the precursor"}, {"series": "Selective deposition: MoO₂Cl₂ [dichlorodioxomolybdenum] on a layer of each inhibitor on bare TiN(100)", "what_changes": "the inhibitor"}], "method": {"slab": "The slab was cut from the bulk crystal, with 4 atomic layers. The lowest 2 are held at the bulk's places. Its pattern was then repeated in a wider cell. Learned potentials proposed the layer's packing. For this record DFT relaxed all but the 80 held atoms of the slab's 216 (Ti₈₀C₂₈H₂₄N₈₀O₄), in a periodic cell of 13.36 by 13.36 Å at 90° (1.78 nm²) that is 27.5 Å high. Those atoms and that height are the full layer's.", "dft": "Plane-wave PAW DFT, with a cutoff of 540 eV (around which the plane waves fade out), a 2×2 mesh of k-points shifted from Γ by 0.5 and 0.5 of a step, Gaussian smearing of 0.2 eV and a dipole correction. Each gas is one molecule in a box, at the same cutoff. Structures were converged on r²SCAN+rVV10's own forces, to 0.05 eV/Å, or at worst 0.1, unless a doubt says otherwise, by our optimiser, in which a learned potential only chooses the next point. Each energy is then a single point with a search for lower electronic states, magnetic ones included. The values in optB88-vdW and rev-vdW-DF2 are such single points on r²SCAN+rVV10's structures, and not those methods' own minima or saddles.", "search": "The structures were proposed by the potential PET-MAD (PET-MAD-S 1.6, learned from r²SCAN without spin), with D3(BJ) added. For binding, the whole precursor was dropped on the layer from up to 26 starts, and the lowest were briefly annealed with the layer. A reaction's own start counts as bound too, unless the potential's way in to it has a hump that would hinder it. A lower start behind such a hump is noted, or listed as a reaction if it binds by over 1.8 eV. Each search's energies count from the lowest, in DFT, of a few forms of the layer alone, among them any lower one that it had itself made. These reactions were searched, unless a note says otherwise: the sort that is fastest on the clean face and up to two others, at the roomiest places that the layer leaves, and the likeliest of a few sorts of attack on the inhibitor. For each, the precursor was lowered into the layer from up to 26 starts, held with its bonds half made, and annealed. The lowest structures were climbed to saddles, or scanned along those bonds. Where the top was low, the precursor was also drawn back out by stages, to look for a higher point on its way in. DFT then converged the best path's top and its products, but didn't follow the path between them. A saddle has a negative curvature in DFT along the reacting bonds, and may have soft unstable motions besides. Where none was reached, the top is a structure that springs held, without the springs' energy, which can lie above or below the true saddle. Where the way in has a top too, the values are for the one whose free energy at 500 K is estimated to be higher, and each rate takes whichever is higher by its own method and temperature. A second learned potential also annealed some of the best structures, and its structure is used where DFT found that clearly lower. A lower pose or path, or another reaction altogether, may exist.", "warnings": "The optimiser's points go through the program's interface for dynamics, which can warn of a trajectory's energy whenever the search jumps to an unrelated structure. A real change of electronic state at a given structure shows against its single point, and is then listed as a doubt.", "states": "All of these are r²SCAN+rVV10's, unless a key names another method. An atom's number is its place in the cell, and a bonded neighbour is any atom within about 1.3 times the sum of the covalent radii, which at a saddle can be a mere contact. Energies count from the surface before the step, with any arriving gas far away. Atoms' moments are Hirshfeld's. The dipole is the whole cell's, and is positive where its positive end is on top. The room above a site is the mean distance to the inhibitors' nearest heavy atom from points 1.5, 3 and 4.5 Å above it, each counted up to 6 Å. Positions are those of the precursor and the atoms that hold it, with the vacuum along +z.", "rates": "Rates are by transition-state theory, from each named method's energies on r²SCAN+rVV10's structures, with a value for each temperature. The spread is the range of the methods' logarithms. rev-vdW-DF2 and optB88-vdW are close kin, so their agreement shows little. Gases are ideal, with their translation, rigid rotation, symmetry number and spin. Vibrations from the clean face are r²SCAN+rVV10's harmonic ones for the same sort of state without the inhibitor, so they leave out any entropy that crowding takes. Estimated vibrations come from a rule of ours, which turns a gas's rigid motions into soft vibrations and is fitted to calculated ones, so their prefactors are only typical ones. On 919 calculated states, most of them outside that fit, it misses the free energy's thermal part by 12% on average (about 13-fold in a rate at 280 °C), and by far more with bulky ligands, so it's shifted to match a like calculated state where there is one. Every site is taken to cover 0.2 nm², to match the calculated one, to ignore its neighbours and to trap each molecule that strikes it while it's empty. Desorption follows from that by detailed balance. “At once” marks a constant over kT/h, about 10¹³ s⁻¹, where this theory fails and no spread is given. A reaction's rate is how fast an unreacted site is converted for good, if that were its only reaction. A product can fall back until its by-product leaves, or until a further step uses it up, which is assumed to take a second. Only the time that a site spends unreacted is counted, so a rate can exceed that step's. The rate includes the wait for a molecule, so it can't exceed the collisions, and methods that all reach that limit may still differ on the barrier. Tunnelling, other conformers and a weakly bound molecule's free gliding are left out, so the spread isn't the whole error. These are single steps on an ideal face, and not rates of growth."}, "known_errors": ["This method's transition states missed our check against measurements: r²SCAN+rVV10 put 18 of 19, mostly of small molecules on silicon and metals, lower against the gas than experiments do, and was off by 0.38 eV on average (76% of their mean size, or 3.7 decades in a rate at 250 °C), and rev-vdW-DF2 by 0.30 eV (59%). A second check judged r²SCAN+rVV10's mean errors by pass marks that we fixed beforehand. Its measurements are mostly of small molecules, and its desorptions mostly of weakly bound ones, near 200 K. The 55 free-energy barriers to desorption from metals were 22% off, mostly too high, which passes, but is no better than guessing one value for all (rev-vdW-DF2 was 30% off, mostly too low, and misses). Without Au and Ag r²SCAN+rVV10's error is 32%, which would miss. The 31 on bare oxides and graphite were 18% off, which passes (rev-vdW-DF2 was 29% off, and misses). The 20 prefactors of desorption were 1.5 decades off, mostly too high, which only just passes, but is no better than guessing one value for all. The 16 free-energy barriers to a first reaction on metals were 26% off, mostly too low, which misses (rev-vdW-DF2 was 26% off, mostly too low, and misses). The 14 free-energy barriers to a layer's decomposition on metals were 51% off, mostly too high, which misses, and is no better than guessing one value for all (rev-vdW-DF2 was 50% off, and misses). The worst was four times too high, in a perfect layer that left its fragments no free site, and 3 more layers gave no value. The 10 chances that a precursor reacts at a collision were 4.2 decades off, too high in 8, which misses, and is no better than guessing one value for all (rev-vdW-DF2 was 4.0 decades off, too high in 8, and misses). About half of those references are our estimates from the dose that saturates a face, whereas the calculation is for its best site. The 12 chances that H₂ or CH₄ reacts at a collision with a metal were 1.6 decades off, too high in 12, which passes (rev-vdW-DF2 was 1.0 decades off, too high in 10, and passes). The 43 full layers' densities were 27% off, which misses. On metals the outcome was right for 42 of 43 molecules that react on heating, and 18 of 27 that leave whole, which misses. Another 5 of its slowest cases hadn't ended. No rate was checked for a precursor of Mo, Ru or Hf, on a native oxide, or for any precursor on a layer.", "The layer is one packing in a small periodic cell, on an ideal slab, and a missing molecule repeats in every cell. A real layer has a range of gaps, and boundaries and dirt, and can spread aside to make room. A co-reactant can also change it, as by hydrolysing a silane's remaining ligands. So these numbers don't say whether a real film grows. No barrier in a layer has been checked against a measurement.", "Forty cases on layers were searched again, from another seed and with twice the effort. In r²SCAN+rVV10, 76 bound states moved by 0.06 eV on average (5% of the binding), and three were lower by 0.2 to 0.9 eV. 126 reactions' tops moved by 0.15 eV (13% of their mean distance from the gas's level): 12 were lower by 0.2 to 1.3 eV, and 14 higher by 0.2 to 1.0. So the fastest rate at 250 °C moved over a hundredfold on 17 of 75 faces. Both searches share their potentials and their rules for sites, and can miss the same path.", "Outside the rates, energies are electronic ones, extrapolated to no smearing, with no zero-point, thermal or entropy terms and no spin–orbit coupling. They hold for this slab and coverage, and the slab's size wasn't varied for this case.", "These are calculated steps on ideal slabs, and no forecast of whether or where a film grows, even where the methods agree. A rule that we built on such steps called 22 of 50 published cases of selective deposition rightly (44%), where always saying “no selectivity” gets 25."], "on_the_full_layer": {"the_layer_alone": {"room_above_the_roomiest_site_Å": 2.4, "moments_muB": {"cell": 1.83}, "work_function_eV": 3.71, "dipole_e_Å": -1.19}, "reactions": [{"sort": "scission of its Mo–Cl bond", "equation": "MoO₂Cl₂ → MoO₂Cl* + Cl*"}], "not_searched": ["No further reaction was searched, since in the learned potential the precursor reacts freely with the face itself."], "rates": {"celsius": [250, 400, 550], "gas_pressure_Pa": 10, "log10_collisions_with_a_site_per_second": [4.2, 4.2, 4.1], "the_whole_molecule": {"vibrations": "estimated", "entropy_of_adsorption_J_per_mol_K_at_400_C_and_1_bar": -214, "log10_share_of_sites_taken_if_it_did_not_react": {"r²SCAN+rVV10": [0.0, -0.4, -2.9], "rev-vdW-DF2": [-2.2, -5.1, -6.9], "optB88-vdW": [-0.1, -2.9, -5.1], "spread": [2.2, 4.7, 4.0]}}, "reactions": [{"equation": "MoO₂Cl₂ → MoO₂Cl* + Cl*"}]}}, "on_the_layer_with_one_molecule_missing": {"the_layer_alone": {"room_above_the_roomiest_site_Å": 5.0, "moments_muB": {"cell": 0.91}, "work_function_eV": 3.68, "dipole_e_Å": -1.15}, "binding": {"value": {"quantity": "adsorption energy of the whole precursor, which is negative where it binds", "eV": {"r²SCAN+rVV10": -4.74, "optB88-vdW": -4.3, "rev-vdW-DF2": -4.05}, "agreement": "The slab's 3 methods with dispersion agree on the sign, and span 0.69 eV, or 15% of r²SCAN+rVV10's value."}, "held_by": "bonding of its O to the face's Ti, bonding of its Mo to the face's N and bonding of its Cl to the face's Ti", "shortest_distances_Å": {"its Mo to the face's N": 2.02, "its O to the face's Ti": 1.92}, "height_of_its_Mo_above_the_undisturbed_layer's_highest_heavy_atom_Å": -1.8, "bader_charge_of_the_bound_molecule_e": -1.57}, "reactions": [{"sort": "scission of its Mo–Cl bond", "equation": "MoO₂Cl₂ → MoO₂Cl* + Cl*"}], "not_searched": ["No further reaction was searched, since in the learned potential the precursor reacts freely with the face itself."], "note_on_the_rates": "The bound precursor hardly leaves at these temperatures, so its metal is taken up however slowly it then reacts.", "rates": {"celsius": [250, 400, 550], "gas_pressure_Pa": 10, "log10_collisions_with_a_site_per_second": [4.2, 4.2, 4.1], "the_whole_molecule": {"vibrations": "estimated", "entropy_of_adsorption_J_per_mol_K_at_400_C_and_1_bar": -214, "desorption": {"log10_prefactor_per_second_at_400_C": 19.1, "arrhenius_activation_energy_eV_at_400_C": {"r²SCAN+rVV10": 4.67, "rev-vdW-DF2": 3.98, "optB88-vdW": 4.23}, "log10_rate_constant_per_second": {"r²SCAN+rVV10": [-25.9, -15.8, -9.5], "rev-vdW-DF2": [-19.2, -10.7, -5.3], "optB88-vdW": [-21.7, -12.6, -6.8], "spread": [6.7, 5.1, 4.2]}}, "log10_share_of_sites_taken_if_it_did_not_react": {"r²SCAN+rVV10": [0.0, 0.0, 0.0], "rev-vdW-DF2": [0.0, 0.0, 0.0], "optB88-vdW": [0.0, 0.0, 0.0], "spread": [0.0, 0.0, 0.0]}}, "reactions": [{"equation": "MoO₂Cl₂ → MoO₂Cl* + Cl*"}]}}, "run_times": ["annealing of the layer with the learned potential PET-MAD and D3(BJ), 2 runs (202 to 216 atoms): 539 to 628 s each on 16 vCPUs (AMD EPYC).", "search for the precursor's poses on the layer with the learned potential PET-MAD and D3(BJ), 2 runs (207 to 221 atoms): 939 to 1,046 s each on 16 vCPUs (AMD EPYC).", "search for the precursor's reaction in the layer with the learned potential PET-MAD and D3(BJ), 2 runs (207 to 221 atoms): 3,198 to 4,689 s each on 16 vCPUs (AMD EPYC).", "r²SCAN+rVV10 relaxation of a molecule in the DFT code, with the learned potential PET-MAD choosing the steps (5 atoms): 22 s on 8 vCPUs (AMD EPYC).", "r²SCAN+rVV10 single point of a molecule in the DFT code, with a search for lower electronic states (5 atoms): 33 s on 8 vCPUs (AMD EPYC).", "r²SCAN+rVV10 relaxation, with the learned potential PET-MAD choosing the steps, 14 runs (202 to 221 atoms): 825 to 3,960 s each on 32 vCPUs (AMD EPYC, Intel Xeon).", "anneals by molecular dynamics, and relaxations with a learned potential, and not DFT, 4 runs (207 to 221 atoms): 191 to 222 s each on one shared H100.", "r²SCAN+rVV10 single point, with a search for lower electronic states, 10 runs (202 to 221 atoms): 364 to 2,296 s each on 32 vCPUs (AMD EPYC, Intel Xeon).", "r²SCAN+rVV10 search for a saddle in the DFT code, with the learned potential PET-MAD choosing the steps, 4 runs (207 to 221 atoms): 1,118 to 20,503 s each on 32 vCPUs (AMD EPYC, Intel Xeon).", "rev-vdW-DF2 single point, with a search for lower electronic states, 10 runs (202 to 221 atoms): 288 to 1,330 s each on 32 vCPUs (AMD EPYC, Intel Xeon).", "optB88-vdW single point, with a search for lower electronic states, 10 runs (202 to 221 atoms): 254 to 1,482 s each on 32 vCPUs (AMD EPYC, Intel Xeon).", "rev-vdW-DF2 single point of a molecule in the DFT code, with a search for lower electronic states (5 atoms): 16 s on 8 vCPUs (AMD EPYC).", "optB88-vdW single point of a molecule in the DFT code, with a search for lower electronic states (5 atoms): 15 s on 8 vCPUs (AMD EPYC)."]}